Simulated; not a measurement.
{"series": "Loss of Cl from AlClₙEt₃₋ₙ as a radical, in the gas", "what_changes": "the number of Cl ligands, n", "about": "These values are gathered from the members' own records, and the series may have further members that aren't given here. A pair of members is compared in the methods that have both. The methods disagree on it if two put it in opposite orders, each by more than any stated margin, and it's otherwise too close to tell if one is within that margin. Signs are counted likewise. A percentage is null where the mean size is within the margin. Agreement between methods doesn't show that they're right.", "quantities": [{"quantity": "the reaction's enthalpy at 298 K, in kJ/mol", "methods_and_checks": ["Single points, in Gaussian bases, on PBE0-D3(BJ) structures, with shared vibrational and spin–orbit terms. CCSD(T) is in a triple-zeta basis, with MP2's correction to quadruple zeta. A member may never have been made. The check that follows covers only the members that are marked as within it. On 36 measured main-group bond enthalpies (nearly all to H, halogens or alkyls, and none of them to Ga or In), ωB97M-V is off by a mean of 10 kJ/mol (3.1%), and passes the marks that were set beforehand."], "members": [{"member": "AlEt2Cl", "ωB97M-V": 522.2, "PBE0-D3(BJ)": 499.9, "r²SCAN-D4": 505.3, "ωB97M(2)": 513.9, "CCSD(T)": 508.6}, {"member": "AlEtCl2", "ωB97M-V": 503.1, "PBE0-D3(BJ)": 482.8, "r²SCAN-D4": 488.0, "ωB97M(2)": 496.2, "CCSD(T)": 493.0}, {"member": "AlCl3", "ωB97M-V": 487.8, "PBE0-D3(BJ)": 468.3, "r²SCAN-D4": 473.1, "ωB97M(2)": 479.1, "CCSD(T)": 479.2}], "agreement": {"margin": 4.0, "all methods": {"on_each_member's_sign": {"agree": 3, "disagree": 0}, "on_each_pair's_order": {"agree": 3, "disagree": 0}}, "PBE0-D3(BJ) against ωB97M-V": {"on_each_member's_sign": {"agree": 3, "disagree": 0}, "on_each_pair's_order": {"agree": 3, "disagree": 0}, "mean_difference": -20.7, "mean_absolute_difference_as_percent_of_the_mean_size": 4.1, "mean_absolute_difference_in_changes_between_members_as_percent_of_their_mean_size": 8.1}, "r²SCAN-D4 against ωB97M-V": {"on_each_member's_sign": {"agree": 3, "disagree": 0}, "on_each_pair's_order": {"agree": 3, "disagree": 0}, "mean_difference": -15.6, "mean_absolute_difference_as_percent_of_the_mean_size": 3.1, "mean_absolute_difference_in_changes_between_members_as_percent_of_their_mean_size": 6.4}, "ωB97M(2) against ωB97M-V": {"on_each_member's_sign": {"agree": 3, "disagree": 0}, "on_each_pair's_order": {"agree": 3, "disagree": 0}, "mean_difference": -7.97, "mean_absolute_difference_as_percent_of_the_mean_size": 1.6, "mean_absolute_difference_in_changes_between_members_as_percent_of_their_mean_size": 5.2}, "CCSD(T) against ωB97M-V": {"on_each_member's_sign": {"agree": 3, "disagree": 0}, "on_each_pair's_order": {"agree": 3, "disagree": 0}, "mean_difference": -10.8, "mean_absolute_difference_as_percent_of_the_mean_size": 2.1, "mean_absolute_difference_in_changes_between_members_as_percent_of_their_mean_size": 14.5}}}, {"quantity": "the length of the bond that breaks, in Å", "methods_and_checks": ["Relaxed in PBE0-D3(BJ), in the DFT code. On 33 measured gas-phase bond lengths, PBE0-D3(BJ) is off by a mean of 0.009 Å (0.5%), and passes the marks that were set beforehand."], "members": [{"member": "AlEt2Cl", "PBE0-D3(BJ)": 2.116}, {"member": "AlEtCl2", "PBE0-D3(BJ)": 2.092}, {"member": "AlCl3", "PBE0-D3(BJ)": 2.068}]}]}